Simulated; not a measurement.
{"formula": "Cu2InAlSe4", "space_group": "I-4", "property": "dielectric response", "method": {"name": "r²SCAN perturbation theory, at 0 K", "program": "dft", "known_error": "In our tests against measurements, in r²SCAN, electronic permittivities over 5, in transition metals' compounds, were typically 16% too high (12 crystals), and static ones under 20 in those compounds were 13% off (10, mostly measured at room temperature)."}, "notes": ["In our tests on crystals that have gaps under 1.5 eV and no Pb or Bi, the electronic permittivity was up to 40% off.", "Our six compounds of Cu had electronic permittivities 15 to 38% too high.", "The indices and the reflectance, at normal incidence, hold well below the gap and above the vibrations, and the polarisability is by Clausius and Mossotti's relation. A single permittivity is a mean over directions, and the single index and the reflectance follow from the mean electronic permittivity. The principal indices are listed lowest first, and the birefringence is their spread.", "Tensors have x along a and y in the plane of a and b, and a Born tensor is that of the atom at its site's listed position, with a row for each direction of the field. An element's sites are numbered in the structure's order.", "The listed frequencies are harmonic, at Γ and transverse, with each degenerate set given once. Stability away from Γ wasn't calculated.", "The static permittivity is for a cell that keeps its shape, so it leaves out any part from a piezoelectric strain.", "The remaining notes are on the crystal's structure and ground state.", "r²SCAN puts Cu's and Ag's filled d levels too high, so such a compound's gap is typically 0.6 to 1.1 eV too narrow, and can close."], "caution": "Some of these results are doubtful; see the notes after them.", "structure": {"cell": {"a": 5.697, "c": 11.362}, "sites": [["Cu", "2a", 0, 0, 0], ["Cu", "2c", 0, 0.5, 0.25], ["In", "2b", 0, 0, 0.5], ["Al", "2d", 0, 0.5, 0.75], ["Se", "8g", 0.2337, 0.2369, 0.8681]], "relaxed_in": "r²SCAN", "starting_structure": "a calculated one from the Materials Project"}, "values": {"static_permittivity": 11.0, "electronic_permittivity": 8.57, "ionic_permittivity": 2.44, "refractive_index": 2.93, "principal_refractive_indices": [2.916, 2.932, 2.932], "birefringence": 0.016, "reflectance_below_the_gap": 0.241, "electronic_polarisability_Å3_per_formula_unit": 31.5, "static_permittivity_tensor": [[10.9, 0, 0], [0, 10.9, 0], [0, 0, 11.3]], "electronic_permittivity_tensor": [[8.6, 0, 0], [0, 8.6, 0], [0, 0, 8.5]], "born_charges_e": [{"site": "Cu1", "mean": 0.94, "tensor": [[0.88, 0.09, 0], [-0.09, 0.88, 0], [0, 0, 1.06]]}, {"site": "Cu2", "mean": 0.94, "tensor": [[1.0, -0.12, 0], [0.12, 1.0, 0], [0, 0, 0.83]]}, {"site": "In", "mean": 2.87, "tensor": [[2.78, 0.02, 0], [-0.02, 2.78, 0], [0, 0, 3.04]]}, {"site": "Al", "mean": 2.47, "tensor": [[2.42, -0.43, 0], [0.43, 2.42, 0], [0, 0, 2.58]]}, {"site": "Se", "mean": -1.8, "tensor": [[-1.94, 0.15, -0.71], [-0.07, -1.6, 0.05], [-0.62, 0.19, -1.88]]}], "infrared_active_frequencies_cm-1": [60, 74, 88, 91, 145, 167, 181, 183, 209, 221, 337, 343], "permittivity_that_each_adds": [0.01, 0.1, 0.12, 0.02, 0.29, 0.19, 0.25, 0.15, 0.46, 0.12, 0.26, 0.47], "other_optical_frequencies_cm-1": [173, 178, 200], "highest_polar_longitudinal_frequency_cm-1": 358}, "ground_state": {"method": "r²SCAN", "program": "dft", "energy_above_hull_meV_per_atom": 4, "magnetic_order": "none"}, "notes_on_the_results": {"notes": ["The least direct gap is only 0.69 eV in r²SCAN, whose gaps are usually too narrow, so the electronic permittivity and the figures that follow from it may be too large. In our tests r²SCAN's ε∞ was 7% above measurement in GaAs, but 29% in Cu₂O, whose band edge has d states.", "Of the 2.44 that the ions add to the mean permittivity, 0.47 comes from the vibration at 343 cm⁻¹ (kinetic energy 83% Al and 17% Se), 0.46 from that at 209 cm⁻¹ (64% Se and 35% In) and 0.29 from that at 145 cm⁻¹ (65% Cu and 25% Se). The lowest vibration that adds 0.1 or more is at 88 cm⁻¹ (39% Se, 28% Cu and 26% In), and adds 0.12. The polar vibrations' mean frequency, weighted by what each adds and taken over inverse squares, is 167 cm⁻¹.", "The lowest optical vibration's kinetic energy is 51% Cu, 35% Se and 13% In, and the highest one's 83% Al and 17% Se."]}, "run_times": {"this_property": ["r²SCAN DFPT Γ-point phonons, permittivity and Born charges with their ground state (8 atoms, 200 k-points, 1,792-point k-mesh for the field's response in a reduced basis): 21 min on 16 vCPUs (AMD EPYC)."]}}